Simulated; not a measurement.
{"material": "RhBi on 6H-SiC(000-1)", "family": "contacts to silicon carbide", "design": {"semiconductor": "6H-SiC", "face": "(000-1)", "contact": "RhBi"}, "name": "RhBi on 6H-SiC(000-1)", "semiconductor": "6H-SiC", "semiconductor_face": "(000-1)", "contact": "RhBi", "contact_structure": "relaxed from COD 9008914", "contact_space_group": "P6_3/mmc", "spin": "none, so any magnetic order is left out", "terminating_element": null, "segregated_element": null, "method": "Periodic cells of alternating semiconductor and contact, each with two interfaces and its own orientation of the contact, which takes the strain. The learned potential PET-MAD chose each cell's endings and arrangement. Our DFT code then relaxed all but the semiconductor's middle in r²SCAN (PAW, 480 eV). A barrier joins r²SCAN's Fermi level to the bulk's HSE06 band edges through the electrostatic potential in that middle, with spin–orbit coupling in the valence edge. It is the named face's, and the interface energy is the mean of that face's and the opposite one's. The interface energy is against the bulk semiconductor and the strained contact, whose strain energy is the learned potential's, at the chemical potentials given, which are in the middle of any range that is left free, and against the pure element for any added atoms. That with no reservoir has each cell at the potentials that favour it least, of those that the two crystals allow. A relaxation has settled once its forces are under 0.12 eV/Å and the next step promises under 0.03 eV, or once they are under 0.35 eV/Å and two steps have gained under 0.03 eV.", "check_against_measurements": {"summary": "This method failed its comparison with measurements on such contacts. Against 8 published barriers of cleanly laid or reacted contacts on bare 6H-SiC, it was 0.39 eV off (root mean square), and 0.18 eV too high on average. Seven more, on oxygen-covered 3C-SiC, were 0.71 eV too low. Over all 15, the difference between two contacts was 0.51 eV off, which is worse than the 0.41 eV of predicting none, and had the right sign in only 12 of 23 pairs that differ by 0.2 eV or more. Most compounds, and interface energies, are unchecked. The calculated gaps are 0.11 to 0.14 eV under the measured ones in Hara's thesis (Kyoto University). So these values are this method's, and aren't known to be a real contact's.", "properties": {}}, "notes": ["with one cell, the barrier is that of the arrangement found, and another search could give a different one", "on this polar face the barrier is rough, as the potential's slope in the semiconductor's middle is followed in a straight line to the face", "every interface is clean and at 0 K; the search lets the outer 3 to 4 Å of each crystal mix, which for a reactive metal can take up most or all of the contact, as that may be only 11 Å thick", "the search is short and can miss the lowest arrangement, and the barriers have no image lowering or band bending", "the k-mesh is shifted to leave out the zone's centre, so states at a band's very edge aren't sampled; a negative barrier means that the Fermi level lies in the band, and its size is rough", "VASP supplied the band edges' small steps from the k-mesh to the true extrema, and the spin–orbit shift", "the search could add or remove outer atoms, so the element that meets the contact needn't be the one that usually ends this face"], "electron_barrier_eV": 1.13, "hole_barrier_eV": 1.77, "hse06_band_gap_eV": 2.91, "interface_energy_J_per_m2": 1.01, "interface_energy_with_no_reservoir_J_per_m2": 1.52, "values_are": "means over the cells", "cells_without_a_result": 0, "barrier_standard_error_eV": 0.27, "barrier_standard_error_is": "from the 0.27 eV by which such a contact's cells usually scatter", "chemical_potentials_against_the_elements_eV": {"Si": -0.36, "C": -0.36, "Rh": -0.19, "Bi": -0.19}, "cells": [{"contact_face": "(0001)", "contact_strains_percent": [-1.4, -1.4], "area_angstrom2": 57.4, "formula": "C56Bi16Rh22Si63", "electron_barrier_eV": 1.13, "hole_barrier_eV": 1.77, "interface_energy_J_per_m2": 1.01, "rough_electron_barrier_at_the_opposite_face_eV": 0.98, "k_mesh": [4, 4, 1], "largest_force_eV_per_angstrom": 0.056, "relaxation_settled": true, "thickest_mixed_layer_angstrom": 0.0, "contact_atoms": 38, "contact_atoms_over_3.6_angstrom_from_the_semiconductors": 21, "structure_from_the_learned_potential": {"lattice_angstrom": [[6.153, 5.329, 0.0], [-7.692, 2.664, 0.0], [-3.076, 0.721, 35.179]], "species": ["Rh", "Rh", "Rh", "Rh", "Bi", "Bi", "Bi", "Bi", "Rh", "Rh", "Rh", "Rh", "Rh", "Si", "Si", "Si", "Si", "Si", "Si", "Si", "C", "C", "C", "C", "C", "C", "C", "Si", "Si", "Si", "Si", "Si", "Si", "Si", "C", "C", "C", "C", "C", "C", "C", "Si", "Si", "Si", "Si", "Si", "Si", "Si", "C", "C", "C", "C", "C", "C", "C", "Si", "Si", "Si", "Si", "Si", "Si", "Si", "C", "C", "C", "C", "C", "C", "C", "Si", "Si", "Si", "Si", "Si", "Si", "Si", "C", "C", "C", "C", "C", "C", "C", "Si", "Si", "Si", "Si", "Si", "Si", "Si", "C", "C", "C", "C", "C", "C", "C", "Si", "Si", "Si", "Si", "Si", "Si", "Si", "C", "C", "C", "C", "C", "C", "C", "Si", "Si", "Si", "Si", "Si", "Si", "Si", "C", "C", "C", "C", "C", "C", "C", "Si", "Si", "Si", "Si", "Si", "Si", "Si", "Rh", "Rh", "Rh", "Rh", "Rh", "Bi", "Bi", "Bi", "Bi", "Rh", "Rh", "Rh", "Rh", "Bi", "Bi", "Bi", "Bi", "Rh", "Rh", "Rh", "Rh", "Bi", "Bi", "Bi", "Bi"], "cartesian_positions_angstrom": [[3.076, 5.302, -15.206], [-3.902, 3.847, -15.069], [-0.872, 6.776, -15.084], [0.183, 2.675, -15.062], [-1.528, 4.43, -14.04], [-4.757, 1.697, -13.569], [-0.76, 0.588, -13.569], [2.463, 3.023, -13.545], [3.079, 5.339, -12.342], [-3.21, 3.596, -12.074], [-1.437, 6.305, -12.07], [0.038, 3.434, -12.061], [-6.156, 3.555, -11.977], [-3.077, 1.67, -10.468], [4.523, 4.496, -10.47], [1.631, 4.499, -10.466], [-1.539, 4.442, -10.407], [0.013, 7.113, -10.328], [-0.003, 1.763, -10.327], [-4.629, 4.453, -10.328], [-3.071, 3.517, -9.802], [-1.576, 6.232, -9.801], [0.028, 3.579, -9.797], [1.524, 6.23, -9.735], [-1.524, 0.897, -9.736], [3.076, 3.539, -9.738], [-6.154, 3.555, -9.676], [-3.074, 3.538, -7.89], [0.013, 3.565, -7.888], [-1.553, 6.224, -7.89], [1.537, 6.222, -7.86], [3.075, 3.552, -7.861], [-1.534, 0.889, -7.86], [-6.153, 3.554, -7.815], [-1.529, 2.672, -7.269], [-0.01, 5.335, -7.269], [-3.076, 5.319, -7.27], [3.077, 5.33, -7.249], [-4.605, 2.667, -7.242], [-1.542, 7.986, -7.242], [1.533, 2.674, -7.242], [-4.608, 2.666, -5.343], [-3.074, 5.326, -5.357], [-1.534, 2.669, -5.357], [-0.004, 5.331, -5.357], [-0.002, -0.004, -5.343], [1.537, 2.67, -5.343], [3.078, 5.33, -5.351], [-6.153, 3.553, -4.723], [3.08, 3.552, -4.725], [-3.072, 3.553, -4.723], [-1.54, 6.214, -4.723], [-1.538, 0.892, -4.725], [-0.001, 3.557, -4.723], [1.536, 6.216, -4.725], [-6.153, 3.553, -2.831], [3.077, 3.553, -2.831], [-3.077, 3.553, -2.831], [-1.538, 6.217, -2.831], [-1.538, 0.888, -2.831], [0.0, 3.553, -2.831], [1.538, 6.217, -2.831], [0.0, 1.776, -2.204], [1.538, 4.441, -2.204], [-4.615, 4.441, -2.204], [4.615, 4.441, -2.204], [-3.077, 1.776, -2.204], [-1.538, 4.441, -2.204], [0.0, 7.105, -2.204], [0.0, 1.776, -0.317], [1.538, 4.441, -0.317], [-4.615, 4.441, -0.317], [4.615, 4.441, -0.317], [-3.077, 1.776, -0.317], [-1.538, 4.441, -0.317], [0.0, 7.105, -0.317], [-4.615, 2.664, 0.307], [-3.077, 5.329, 0.307], [-1.538, 2.664, 0.307], [0.0, 5.329, 0.307], [0.0, 0.0, 0.307], [1.538, 2.664, 0.307], [3.077, 5.329, 0.307], [-4.615, 2.664, 2.2], [-3.077, 5.329, 2.2], [-1.538, 2.664, 2.2], [0.0, 5.329, 2.2], [0.0, 0.0, 2.2], [1.538, 2.664, 2.2], [3.077, 5.329, 2.2], [0.0, 1.776, 2.831], [1.538, 4.441, 2.831], [-4.615, 4.441, 2.831], [4.615, 4.441, 2.831], [-3.077, 1.776, 2.831], [-1.538, 4.441, 2.831], [0.0, 7.105, 2.831], [-0.0, 1.772, 4.713], [1.538, 4.439, 4.704], [-4.609, 4.429, 4.717], [4.618, 4.447, 4.718], [-3.074, 1.784, 4.724], [-1.549, 4.44, 4.724], [-0.007, 7.095, 4.715], [-6.149, 3.535, 5.342], [3.085, 3.547, 5.312], [-3.077, 3.55, 5.4], [-1.549, 6.214, 5.373], [-1.54, 0.9, 5.37], [-0.007, 3.55, 5.316], [1.541, 6.221, 5.332], [3.082, 3.533, 7.175], [-0.002, 3.549, 7.186], [1.536, 6.213, 7.207], [-6.147, 3.535, 7.222], [-1.546, 0.918, 7.27], [-1.551, 6.203, 7.28], [-3.065, 3.552, 7.324], [1.531, 2.648, 7.749], [0.023, 5.325, 7.811], [3.068, 5.31, 7.812], [-0.008, 0.012, 7.853], [-4.622, 2.64, 7.927], [-3.102, 5.334, 7.94], [-1.502, 2.688, 7.954], [1.665, 2.849, 9.591], [2.854, 4.95, 9.621], [0.136, 5.075, 9.678], [-0.038, 0.088, 9.692], [-4.643, 2.507, 9.823], [-3.498, 5.364, 9.843], [-1.202, 3.066, 9.867], [-0.3, 6.867, 11.073], [4.557, 4.682, 11.146], [0.388, 1.803, 11.182], [-3.074, 3.492, 11.206], [2.213, 6.178, 11.364], [1.505, 4.042, 12.812], [-2.124, 5.535, 12.849], [-1.711, 1.581, 12.885], [-5.354, 3.111, 12.97], [0.187, 6.04, 14.162], [3.824, 4.583, 14.201], [-3.046, 3.43, 14.331], [0.623, 2.026, 14.339], [-4.654, 5.148, 15.745], [-0.754, 3.863, 15.776], [-1.545, 7.753, 15.675], [2.369, 6.471, 15.729], [0.781, 2.003, 17.192], [-3.085, 3.394, 17.2], [3.851, 4.697, 17.167], [0.024, 6.073, 17.101], [-5.353, 2.891, 18.629], [-1.532, 1.595, 18.549], [-2.281, 5.636, 18.604], [1.5, 4.255, 18.587]]}, "structure_relaxed_in_r2scan": {"lattice_angstrom": [[6.153, 5.329, 0.0], [-7.692, 2.664, 0.0], [-3.094, 0.786, 35.177]], "species": ["Rh", "Rh", "Rh", "Rh", "Bi", "Bi", "Bi", "Bi", "Rh", "Rh", "Rh", "Rh", "Rh", "Si", "Si", "Si", "Si", "Si", "Si", "Si", "C", "C", "C", "C", "C", "C", "C", "Si", "Si", "Si", "Si", "Si", "Si", "Si", "C", "C", "C", "C", "C", "C", "C", "Si", "Si", "Si", "Si", "Si", "Si", "Si", "C", "C", "C", "C", "C", "C", "C", "Si", "Si", "Si", "Si", "Si", "Si", "Si", "C", "C", "C", "C", "C", "C", "C", "Si", "Si", "Si", "Si", "Si", "Si", "Si", "C", "C", "C", "C", "C", "C", "C", "Si", "Si", "Si", "Si", "Si", "Si", "Si", "C", "C", "C", "C", "C", "C", "C", "Si", "Si", "Si", "Si", "Si", "Si", "Si", "C", "C", "C", "C", "C", "C", "C", "Si", "Si", "Si", "Si", "Si", "Si", "Si", "C", "C", "C", "C", "C", "C", "C", "Si", "Si", "Si", "Si", "Si", "Si", "Si", "Rh", "Rh", "Rh", "Rh", "Rh", "Bi", "Bi", "Bi", "Bi", "Rh", "Rh", "Rh", "Rh", "Bi", "Bi", "Bi", "Bi", "Rh", "Rh", "Rh", "Rh", "Bi", "Bi", "Bi", "Bi"], "cartesian_positions_angstrom": [[3.144, 5.216, -15.229], [-3.925, 3.895, -15.085], [-0.865, 6.696, -15.137], [0.145, 2.618, -15.087], [-1.537, 4.386, -14.014], [-4.741, 1.708, -13.61], [-0.742, 0.484, -13.607], [2.4, 3.04, -13.563], [3.088, 5.347, -12.384], [-3.194, 3.542, -12.035], [-1.488, 6.277, -12.036], [0.07, 3.53, -11.995], [-6.179, 3.562, -12.016], [-3.064, 1.659, -10.491], [4.51, 4.494, -10.488], [1.641, 4.519, -10.477], [-1.539, 4.443, -10.353], [0.01, 7.12, -10.326], [0.002, 1.776, -10.32], [-4.632, 4.451, -10.325], [-3.077, 3.519, -9.79], [-1.572, 6.24, -9.785], [0.031, 3.577, -9.767], [1.527, 6.244, -9.733], [-1.516, 0.894, -9.737], [3.07, 3.538, -9.734], [-6.154, 3.558, -9.676], [-3.078, 3.538, -7.891], [0.015, 3.567, -7.884], [-1.551, 6.229, -7.888], [1.534, 6.227, -7.864], [3.075, 3.55, -7.865], [-1.532, 0.893, -7.867], [-6.154, 3.557, -7.816], [-1.531, 2.675, -7.262], [-0.01, 5.338, -7.258], [-3.074, 5.32, -7.264], [3.077, 5.332, -7.248], [-4.609, 2.67, -7.234], [-1.541, 7.99, -7.234], [1.534, 2.673, -7.232], [-4.61, 2.668, -5.344], [-3.074, 5.326, -5.358], [-1.537, 2.67, -5.358], [-0.005, 5.332, -5.356], [-0.002, -0.003, -5.344], [1.535, 2.67, -5.343], [3.077, 5.331, -5.354], [-6.153, 3.554, -4.718], [3.079, 3.553, -4.723], [-3.074, 3.555, -4.719], [-1.54, 6.216, -4.719], [-1.538, 0.893, -4.722], [-0.002, 3.557, -4.719], [1.536, 6.218, -4.722], [-6.153, 3.553, -2.831], [3.077, 3.553, -2.831], [-3.077, 3.553, -2.831], [-1.538, 6.217, -2.831], [-1.538, 0.888, -2.831], [0.0, 3.553, -2.831], [1.538, 6.217, -2.831], [0.0, 1.776, -2.204], [1.538, 4.441, -2.204], [-4.615, 4.441, -2.204], [4.615, 4.441, -2.204], [-3.077, 1.776, -2.204], [-1.538, 4.441, -2.204], [0.0, 7.105, -2.204], [0.0, 1.776, -0.317], [1.538, 4.441, -0.317], [-4.615, 4.441, -0.317], [4.615, 4.441, -0.317], [-3.077, 1.776, -0.317], [-1.538, 4.441, -0.317], [0.0, 7.105, -0.317], [-4.615, 2.664, 0.307], [-3.077, 5.329, 0.307], [-1.538, 2.664, 0.307], [0.0, 5.329, 0.307], [0.0, 0.0, 0.307], [1.538, 2.664, 0.307], [3.077, 5.329, 0.307], [-4.615, 2.664, 2.2], [-3.077, 5.329, 2.2], [-1.538, 2.664, 2.2], [0.0, 5.329, 2.2], [0.0, 0.0, 2.2], [1.538, 2.664, 2.2], [3.077, 5.329, 2.2], [0.0, 1.776, 2.831], [1.538, 4.441, 2.831], [-4.615, 4.441, 2.831], [4.615, 4.441, 2.831], [-3.077, 1.776, 2.831], [-1.538, 4.441, 2.831], [0.0, 7.105, 2.831], [0.001, 1.77, 4.717], [1.536, 4.442, 4.708], [-4.608, 4.429, 4.72], [4.62, 4.448, 4.719], [-3.072, 1.783, 4.727], [-1.55, 4.442, 4.724], [-0.004, 7.097, 4.718], [-6.146, 3.537, 5.343], [3.084, 3.549, 5.305], [-3.076, 3.549, 5.396], [-1.548, 6.216, 5.365], [-1.538, 0.897, 5.369], [-0.009, 3.55, 5.309], [1.543, 6.223, 5.333], [3.082, 3.534, 7.164], [-0.008, 3.542, 7.176], [1.534, 6.212, 7.212], [-6.144, 3.539, 7.229], [-1.542, 0.909, 7.278], [-1.552, 6.206, 7.273], [-3.065, 3.551, 7.327], [1.533, 2.656, 7.742], [0.015, 5.317, 7.79], [3.063, 5.305, 7.812], [0.001, 0.009, 7.854], [-4.618, 2.639, 7.937], [-3.105, 5.337, 7.927], [-1.503, 2.679, 7.95], [1.645, 2.876, 9.587], [2.891, 4.954, 9.633], [0.102, 5.061, 9.646], [0.008, 0.071, 9.699], [-4.623, 2.497, 9.845], [-3.498, 5.374, 9.834], [-1.2, 3.047, 9.868], [-0.26, 6.817, 11.07], [4.601, 4.674, 11.137], [0.413, 1.802, 11.18], [-3.064, 3.531, 11.221], [2.298, 6.204, 11.38], [1.442, 4.06, 12.709], [-2.162, 5.565, 12.909], [-1.671, 1.591, 12.909], [-5.34, 3.058, 13.0], [0.191, 5.975, 14.172], [3.704, 4.616, 14.163], [-3.031, 3.438, 14.344], [0.689, 2.081, 14.332], [-4.646, 5.177, 15.748], [-0.755, 3.873, 15.778], [-1.565, 7.776, 15.604], [2.342, 6.502, 15.747], [0.761, 1.983, 17.17], [-3.108, 3.436, 17.19], [3.884, 4.727, 17.124], [-0.01, 6.12, 17.112], [-5.388, 2.934, 18.664], [-1.56, 1.623, 18.534], [-2.291, 5.647, 18.616], [1.514, 4.26, 18.514]]}}], "notes_on_the_results": {"notes": ["the search could add or remove atoms at the chemical potentials given, as if from a reservoir, and the interface energy includes what that gained; had the two crystals been their only source, with pure elements left over, the same cells would give 1.52 J/m², or less if those elements reacted in turn"]}, "run_times": ["structure search with the learned potential PET-MAD (157 atoms): 776 s on 16 vCPUs (AMD EPYC).", "r²SCAN relaxation in our DFT code (157 atoms): 154 s on 16 vCPUs (Intel Xeon).", "r²SCAN single point in our DFT code (157 atoms): 540 s on 16 vCPUs (Intel Xeon)."]}